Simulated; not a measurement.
{"formula": "ScTaS4", "space_group": "P2/m", "property": "lattice thermal conductivity", "of": {"temperature_K": 300}, "method": {"name": "harmonic phonons by finite displacements in r²SCAN+rVV10", "program": "Our DFT code for the forces and phonopy 4.13 for the interpolation, with our own scripts for the force constants and sums", "known_error": "In our tests of r²SCAN, 11 of 136 crystals with a measured structure had an imaginary mode, and in 7 crystals whose lowest mode was at 20i to 73i cm⁻¹, VASP's lay within 9 cm⁻¹ of it."}, "notes": ["The values leave out spin–orbit coupling."], "caution": "Some of these results are doubtful; see the notes after them.", "values": {"conductivity_W_per_m_K": null}, "structure": {"cell": {"a": 6.214, "b": 3.538, "c": 5.781, "beta": 90.02}, "sites": [["Sc", "1a", 0, 0, 0], ["Ta", "1e", 0.5, 0.5, 0], ["S", "2m", 0.3451, 0, 0.2476], ["S", "2n", 0.1837, 0.5, 0.755]], "relaxed_in": "r²SCAN+rVV10", "starting_structure": "a calculated one from the Alexandria database"}, "ground_state": {"method": "r²SCAN+rVV10", "program": "our DFT code", "energy_above_hull_meV_per_atom": 18, "magnetic_order": "none"}, "notes_on_the_results": {"notes": ["No conductivity was calculated, since the Boltzmann equation needs every phonon to be real.", "There are imaginary modes at 8 of the 8 wavevectors that were calculated. The lowest calculated mode is 115i cm⁻¹ at Γ. It has 50% of its kinetic energy on S and 44% on Ta, and moves the atoms mostly along b. S moves furthest. So the crystal would distort at 0 K, unless zero-point motion prevents it. Heat can make such a structure stable, which harmonic phonons can't show.", "The remaining notes are on the crystal's structure and ground state.", "In r²SCAN+rVV10, a gap as narrow as this crystal's is often half the real one, or less."]}, "run_times": {"this_property": ["Our DFT code, r²SCAN+rVV10 single point (6 atoms, 384 k-points): 15 s on 4 vCPUs (AMD EPYC).", "Our DFT code, r²SCAN+rVV10 single point, 58 runs: from 10 s (6 atoms, 384 k-points) to 27 s (12 atoms, 192 k-points) on 16 vCPUs (AMD EPYC), summing to 18 min.", "Our DFT code, r²SCAN DFPT permittivity and Born charges with their ground state (6 atoms, 288 k-points, 1,728-point k-mesh for the density and further k-points of its own for the field's response): 47 s on 16 vCPUs (AMD EPYC).", "phonopy, phonon spectrum and thermal properties from given force constants (6 atoms): 2 s on 4 vCPUs (AMD EPYC).", "phonopy, phonon density of states from given force constants (6 atoms): 1 s on 4 vCPUs (AMD EPYC).", "Together these used 5.1 vCPU-hours."]}}